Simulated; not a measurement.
{"formula": "AgFeCr2O8", "space_group": "P-3m1", "property": "electronic permittivity and Born charges", "method": {"name": "HSE06 perturbation theory, with the ions held, on the structure from r²SCAN+U (U = 2.5 eV on Fe and 1 eV on Cr), in its magnetic order", "program": "dft", "known_error": "In our tests of HSE06 on 15 magnetic insulators, beside four in which it gave no value or didn't finish, the electronic permittivity was typically 6% from the measured one, and no crystal's mean error was much over 10%, except in two compounds of Eu, whose values were 20 and 51% too high."}, "notes": ["The indices and the reflectance, at normal incidence, hold well below the gap and above the vibrations, and the polarisability is by Clausius and Mossotti's relation. A single permittivity is a mean over directions, and the single index and the reflectance follow from the mean electronic permittivity. The principal indices are listed lowest first, and the birefringence is their spread.", "Tensors have x along a and y in the plane of a and b, and a Born tensor is that of the atom at its site's listed position, with a row for each direction of the field. An element's sites are numbered in the structure's order.", "The remaining notes are on the crystal's structure and ground state.", "In our tests on oxides, the gap in r²SCAN with a U missed measured ones by 0.5 eV on average, and was about as often too wide as too narrow.", "r²SCAN+U can choose the wrong magnetic order, or give one to a crystal that really has none."], "caution": "Some of these results are doubtful; see the notes after them.", "structure": {"cell": {"a": 5.475, "c": 6.312}, "sites": [["Ag", "1a", 0, 0, 0], ["Fe", "1b", 0, 0, 0.5], ["Cr", "2d", "1/3", "2/3", 0.2261], ["O", "2d", "1/3", "2/3", 0.9751], ["O", "6i", 0.1667, 0.8333, 0.3087]], "relaxed_in": "r²SCAN+U (U = 2.5 eV on Fe and 1 eV on Cr)", "starting_structure": "a calculated one from the Alexandria database"}, "values": {"electronic_permittivity": 4.53, "refractive_index": 2.13, "principal_refractive_indices": [1.963, 2.208, 2.208], "birefringence": 0.246, "reflectance_below_the_gap": 0.13, "electronic_polarisability_Å3_per_formula_unit": 21.2, "electronic_permittivity_tensor": [[4.88, 0, 0], [0, 4.88, 0], [0, 0, 3.85]], "born_charges_e": [{"site": "Ag", "mean": 1.47, "tensor": [[1.58, 0, 0], [0, 1.58, 0], [0, 0, 1.25]]}, {"site": "Fe", "mean": 5.9, "tensor": [[6.29, 0, 0], [0, 6.29, 0], [0, 0, 5.11]]}, {"site": "Cr", "mean": 4.2, "tensor": [[4.89, 0, 0], [0, 4.89, 0], [0, 0, 2.83]]}, {"site": "O1", "mean": -0.98, "tensor": [[-0.42, 0, 0], [0, -0.42, 0], [0, 0, -2.11]]}, {"site": "O2", "mean": -2.3, "tensor": [[-3.81, 1.74, 1.37], [1.74, -1.8, -0.79], [0.9, -0.52, -1.3]]}]}, "ground_state": {"method": "r²SCAN+U", "program": "dft", "energy_above_hull_meV_per_atom": 27, "magnetic_order": "ferromagnetic", "kind_of_order_is_decided_in_this_method": false}, "notes_on_the_results": {"notes": ["Where the gap without exact exchange is narrow or closed, as it is here, HSE06's electronic permittivity can be far off.", "The structure's stability wasn't tested in HSE06. In r²SCAN+U a vibration at Γ is imaginary, at 80i cm⁻¹.", "The remaining notes are on the crystal's structure and ground state.", "The magnetic order is undecided, since the lowest states are too close to rank with confidence."]}, "run_times": {"this_property": ["HSE06 single point (12 atoms, 4×4×4 k-mesh, spin-polarised): 30 s on 16 vCPUs (AMD EPYC).", "HSE06 DFPT permittivity and Born charges with their ground state (12 atoms, 4×4×4 k-mesh, further k-points of its own for the field's response, spin-polarised): 3.9 min on 32 vCPUs (Intel Xeon).", "Together these used 2.2 vCPU-hours."]}}